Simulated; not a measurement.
{"formula": "C7H7LiO4", "space_group": "P2_1/c", "property": "point defect", "of": {"defect": "Li vacancy"}, "method": {"name": "r²SCAN+rVV10 supercell at one k-point, searched from several starting structures in PBEsol, corrected for its size, and set against HSE06's band edges", "program": "VASP 6.6.1, with our DFT code for the band edges and the permittivity, and pydefect 0.10.1 for the correction"}, "notes": ["Charges from +3 to −1 were calculated, in a supercell of 152 atoms whose images lie 9.3 Å apart. There, at one mean-value k-point, away from Γ, VASP relaxed 15 defect structures with PBEsol, and then, with r²SCAN+rVV10, the best at each charge that the defect held. A relaxation stops, often at its first step in the second functional, once it is predicted to gain under 4 meV more in the first or 8 meV in the second, and that gain is counted. One that runs out of steps may have up to 50 meV left. The size correction (after Kumagai and Oba) uses a static permittivity of 3.3 to 4.3 by axis.", "The remaining notes are on the crystal's structure and ground state.", "The gap in r²SCAN+rVV10 is typically 20 to 30% too narrow, by our tests."], "caution": "Some of these results are doubtful; see the notes after them.", "structure": {"cell": {"a": 12.871, "b": 4.673, "c": 12.708, "beta": 109.86}, "sites": [["Li", "4e", 0.0037, 0.0501, 0.3523], ["H", "4e", 0.0959, -0.0215, 0.8491], ["H", "4e", 0.142, 0.2192, 0.7897], ["H", "4e", 0.1816, 0.6048, 0.7142], ["H", "4e", 0.2864, 0.5833, 0.4201], ["H", "4e", 0.3888, 0.0628, 0.7808], ["H", "4e", 0.4401, 0.2303, 0.4696], ["H", "4e", 0.488, -0.034, 0.6497], ["C", "4e", 0.1549, 0.7183, 0.5386], ["C", "4e", 0.2509, 0.5212, 0.5711], ["C", "4e", 0.2837, 0.118, 0.1757], ["C", "4e", 0.309, 0.0347, 0.9982], ["C", "4e", 0.3673, 0.177, 0.7019], ["C", "4e", 0.3949, 0.2298, 0.0261], ["C", "4e", 0.4224, 0.1235, 0.6274], ["O", "4e", 0.0737, 0.1379, 0.7946], ["O", "4e", 0.1136, 0.7035, 0.938], ["O", "4e", 0.1165, 0.7061, 0.1145], ["O", "4e", 0.2353, 0.0538, 0.2519]], "relaxed_in": "r²SCAN+rVV10", "starting_structure": "a measured one from the Crystallography Open Database"}, "values": {"stable_charges": null, "transition_levels": null, "formation_energy_with_fermi_level_at_valence_band_top_eV": null, "formation_energy_with_fermi_level_in_mid_gap_eV": null}, "ground_state": {"method": "r²SCAN+rVV10", "program": "our DFT code", "energy_above_hull_meV_per_atom": 133, "magnetic_order": "none"}, "notes_on_the_results": {"notes": ["The band edges are HSE06's, by our DFT code, 4.3 eV apart. Aligned by the mean electrostatic potential, HSE06's valence-band top lies 0.41 eV below r²SCAN+rVV10's, and its conduction-band bottom 0.40 eV above r²SCAN+rVV10's, whose gap is 3.45 eV with the supercell's settings. Unless it is said below, a deep level stays put while those edges move, so its depth changes by that edge's shift.", "The defect's levels aren't settled, since at a charge of 0 a run didn't finish or didn't settle.", "The study goes on without counting those runs of the defect, so none of the numbers below is settled. That leaves no calculated state at a charge of 0, though one there may be stable. It may lie far lower, so any formation energy below may be far too high, and any charge beyond those that were calculated is a guess. As the Fermi level rises through the gap, the defect's charge goes from 0 to −1. (0/−1) isn't settled: at a charge of 0, a state that holds its hole may be missing. It isn't known whether the defect can turn positive.", "At a charge of −1, its 4 nearest O (at first 1.88 to 2.00 Å away) move about 0.15 Å outwards.", "Formation energy, not settled: 1.78 eV with the Fermi level in mid-gap (3.66 eV or less at the valence-band top and −0.35 eV at the conduction-band bottom), with a chemical potential, counted from the element at 0 K, of −2.31 eV for Li, in equilibrium with elemental C, solid CH₄ from the Materials Project, solid H₂O from the Materials Project and solid Li₂CO₃ from the Materials Project. By these energies the crystal can't form from H₂ and O₂ at 1000 K and 1 bar (−0.71 eV for H and −1.10 eV for O), so, of the growths that its competing phases allow, the one that needs the least of those gases is taken, whether or not it is the best. Where the energy is below zero, the defect would form until it had moved the Fermi level. These energies put the crystal 133 meV per atom above its competing phases of other formulas, so it is taken as level with them, which narrows the chemical potentials' range or fixes them.", "At a charge of 0 at least one starting structure didn't settle, or rearranged the whole cell, and is left out.", "These further numbers aren't settled. With a calculated band mass of 12 free-electron masses, a hydrogen-like model would bind the hole at a charge of 0 by roughly 12 eV, though it doesn't hold for so tight an orbit."], "on_the_method": {"known_error": "This sort of defect wasn't checked systematically, but donors' levels deeper than 0.1 eV were 0.4 eV from measured ones on average, and anion vacancies' 0.6 eV; formation energies were 0.5 eV off for Schottky and Frenkel pairs, nearly all in halides, and a like calculation of neutral oxygen vacancies was 0.8 eV off."}}, "run_times": {"this_property": ["Our DFT code, r²SCAN single point, 2 runs (76 atoms): 10 s (16 k-points) and 19 s (60 k-points) on 16 vCPUs (AMD EPYC).", "Our DFT code, r²SCAN single point with band energies, 3 runs (76 atoms): from 11 s (16 k-points, bands at 5 k-points) to 23 s (16 k-points, bands at 55 k-points) on 16 vCPUs (AMD EPYC), summing to 52 s.", "Our DFT code, HSE06 single point (76 atoms, 12 k-points): 2.0 min on 32 vCPUs (AMD EPYC).", "Our DFT code, r²SCAN DFPT Γ-point phonons, permittivity and Born charges with their ground state (76 atoms, 16 k-points, further k-points of its own for the field's response): 4.2 min on 16 vCPUs (AMD EPYC).", "pydefect, finite-size charge corrections, 14 runs: 2 to 11 s each on 4 vCPUs, summing to 53 s.", "Its runs, timed or not, include those on the perfect crystal, and any on an element, but not those behind its hull of competing phases."]}}